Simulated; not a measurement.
{"material": "I4/mmm In(110) on C2/m Y₂Si₂O₇(110)", "family": "metals on semiconductors and insulators", "design": {"substrate": "Y2Si2O7", "film": "In", "fit": 1}, "method": "One abrupt interface between two stoichiometric slabs in vacuum, at 0 K, with the film strained to the substrate. Indices are on the axes of each space group's standard setting. Each crystal was relaxed beforehand in r²SCAN+rVV10 in VASP. The learned potential PET-MAD ranked its faces and endings, and with D3 chose the arrangement, and but for magnetic metals and some other magnets set the film's thinning and inner displacements and each slab's far face, which DFT holds as they are. r²SCAN+rVV10 in our DFT code (PAW, 480 eV, dipole correction) relaxed up to 6 Å on each side of the interface, and the same atoms of each slab alone, for up to three pairs of endings. The values are those of the pair with the highest work of separation less the cost of its two cuts, which is the potential's less what the bare slabs gain in DFT. Band edges are those of the unstrained bulk crystals in HSE06, plus any spin–orbit shift from r²SCAN in VASP, lined up by the atoms' potentials in each slab's middle, and followed to the interface along any field there.", "check_against_measurements": {"summary": "The barriers were compared with published measurements on 249 pairs, whatever face was measured and with a pair's two barriers related by its measured gap, and were 0.45 eV off for electrons and 0.53 for holes (root mean square), with the largest misses on wide gaps. Their differences between two substrates under one metal beat predicting none, though for electrons only narrowly without the gaps of over 5 eV, but those between two metals on one substrate didn't: they were 0.44 eV off against 0.38, though 70% of those measured at 0.2 eV or more had the right sign. The works were compared with those of 62 pairs, mostly from liquid drops on ceramics or glass and then raised by 28% (the median by which the solid metals' calculated surface energies exceed their liquids' measured surface tensions), and were 0.76 J/m² too high on average, most of all on nitrides, SiC and diamond, and their differences were worse than predicting none (1.04 against 0.54 J/m²). The dipole is unchecked. Where two metals' barriers were calculated to differ by 0.65 eV or more, the measured difference was typically a third of that, so a ranking of metals is the calculation's, and may not hold in real contacts. The 25 electron barriers that were calculated at 0.6 eV or less, with 1.5 eV or more for holes, were 0.5 eV too low on average. About a fifth of the library was added after this comparison: most of its magnets, ordered alloys and semimetals, every crystal of over 24 atoms, and those with Pr, Nd or a noble gas. Eleven electron barriers with those metals, seven of them Cr's, were then 0.77 eV off, or 0.43 without Cr on BN, which was 2.2 eV too low. Three more were stopped unfinished.", "properties": {"electron barrier": {"bar": "missed, with an error in a change of substrate of 0.63 eV, against a bar of 0.40 and 1.31 for predicting no change", "least_change_taken_as_resolved": "0.65 eV"}, "hole barrier": {"bar": "missed, with an error in a change of substrate of 0.80 eV, against a bar of 0.40 and 1.71 for predicting no change", "least_change_taken_as_resolved": "0.8 eV"}}, "failed": {"a barrier's change between two metals on one substrate": "an error of 0.44 eV, against a bar of 0.40 and 0.38 for predicting no change", "work of separation": "an error in a change of 1.04 J/m², against a bar of 0.45 and 0.54 for predicting no change"}}, "warnings": ["Nothing tests how far the two crystals would react in time, or whether this interface could be grown. Other faces, endings or oxygen contents can give very different values."], "caution": "Some of these results are doubtful; see the notes after them.", "substrate": {"formula": "Y2Si2O7", "space_group": "C2/m", "face": "(110)", "cells_in_the_ending": 1, "outer_planes_before_relaxing": "O₂, Y at 0.4 Å, Si at 0.9 Å, O at 1.6 Å", "on_the_relaxed_bare_face": "each element's outermost atom lies at a depth of 0.0 Å for O, 0.6 Å for Y and 0.9 Å for Si", "hse06_gap_eV": 6.62, "r2scan_rvv10_gap_without_spin_orbit_coupling_eV": 5.37, "spin_orbit_coupling_included": true, "bare_ionisation_energy_eV": 7.84, "bare_electron_affinity_eV": 1.22}, "film": {"formula": "In", "space_group": "I4/mmm", "face": "(110)", "cells_in_the_ending": 1, "outer_planes_before_relaxing": "In, In at 2.3 Å", "note": "The lattice lengths are the unstrained crystal's, and the bare levels the strained film's.", "bare_work_function_eV": 4.15}, "fit": "7 cells of In(110) on 3 of Y₂Si₂O₇(110), with [1-10] along [001], in 79.3 Å² and 167 atoms; the film is strained by +2.2% and +0.4% in the plane and −2.3% along its normal", "values": {"electron_barrier_eV": 2.48, "hole_barrier_eV": 4.14, "work_of_separation_J_per_m2": 0.53, "shortest_distance_across_A": 2.36, "interface_dipole_eV": 0.44}, "standard_errors": {}, "definitions": {"electron_barrier_eV": "The substrate's conduction edge less the Fermi level.", "hole_barrier_eV": "The Fermi level less the substrate's valence edge.", "work_of_separation_J_per_m2": "The energy to part the interface into two relaxed slabs, with the film still strained.", "shortest_distance_across_A": "The shortest distance between an atom of the substrate and one of the film.", "interface_dipole_eV": "How far joining raises the film's levels against the substrate's, from where a common vacuum level puts them."}, "search": ["the learned potential PET-MAD, with D3's dispersion, relaxed 32 placings, and has a work of separation of 0.59 J/m² for this one", "Y₂Si₂O₇ ends, before relaxing and in one cell of its face, in O₂, Y at 0.4 Å, Si at 0.9 Å, O at 1.6 Å"], "other_endings": [], "bonding": "shortest distance across 2.36 Å (In–O, the film's atom first); contacts within 1.17 times their covalent radii and 0.7 Å of both atoms' shortest: In–O 3.8 per nm² at 2.36–2.43 Å, In–Y 5.0 per nm² at 3.35–3.51 Å", "structure": {"cell_A": [[4.718, 0.0, 0.0], [-2.098, 16.817, 0.0], [0.0, 0.0, 46.08]], "symbols": "O O Y Si O O O Si Y O O O O Y Si O O O Si Y O O O O Y Si O O O Si Y O O O O Y Si O O O Si Y O O O O Y Si O O O Si Y O O O O Y Si O O O Si Y O O O O Y Si O O O Si Y O O O O Y Si O O O Si Y O O O O Y Si O O O Si Y O O O O Y Si O O O Si Y O O O O Y Si O O O Si Y O O O O Y Si O O O Si Y O O In In In In In In In In In In In In In In In In In In In In In In In In In In In In In In In In In In In", "substrate_atoms": 132, "positions_from_the_learned_potential_A": [[2.84, 0.4, 7.27], [4.33, 2.73, 7.01], [1.14, 4.12, 7.62], [3.5, 1.7, 7.95], [2.37, 2.68, 8.68], [4.45, 1.18, 9.21], [0.44, 4.53, 9.62], [0.26, 0.11, 10.33], [1.89, 3.09, 10.82], [3.04, 5.03, 11.12], [1.18, 1.02, 11.33], [3.34, 2.36, 12.47], [0.75, 4.02, 12.5], [2.62, 0.29, 12.9], [4.26, 3.36, 13.37], [3.34, 4.51, 14.08], [0.26, 2.48, 14.55], [1.9, 0.45, 15.01], [0.98, 1.6, 15.72], [2.62, 4.67, 16.2], [4.49, 0.94, 16.59], [1.9, 2.6, 16.62], [4.04, 3.93, 17.86], [1.45, 5.58, 17.89], [3.32, 1.85, 18.28], [0.25, 4.93, 18.76], [0.02, 0.46, 19.47], [0.96, 4.04, 19.93], [2.6, 2.02, 20.4], [1.68, 3.16, 21.11], [4.02, 0.63, 21.58], [0.48, 2.51, 21.98], [2.6, 4.16, 22.01], [0.01, 5.52, 23.16], [2.9, 1.49, 23.38], [4.07, 3.42, 23.68], [1.65, 0.81, 24.14], [0.81, 1.97, 24.92], [1.54, 5.26, 25.14], [3.51, 3.71, 25.86], [2.43, 4.81, 26.44], [0.12, 2.35, 26.96], [1.46, 4.04, 27.49], [3.76, 0.51, 27.12], [2.14, 6.01, 7.27], [3.63, 8.33, 7.01], [0.44, 9.73, 7.62], [2.8, 7.31, 7.95], [1.67, 8.29, 8.68], [3.75, 6.79, 9.21], [-0.26, 10.13, 9.62], [-0.44, 5.72, 10.33], [1.19, 8.7, 10.82], [2.34, 10.64, 11.12], [0.48, 6.63, 11.33], [2.64, 7.97, 12.47], [0.05, 9.62, 12.5], [1.92, 5.89, 12.9], [3.57, 8.97, 13.37], [2.64, 10.11, 14.08], [-0.44, 8.09, 14.55], [1.2, 6.06, 15.01], [0.28, 7.2, 15.72], [1.92, 10.28, 16.2], [3.79, 6.55, 16.59], [1.2, 8.2, 16.62], [3.34, 9.53, 17.86], [0.75, 11.19, 17.89], [2.62, 7.45, 18.28], [-0.45, 10.53, 18.76], [-0.68, 6.07, 19.47], [0.26, 9.65, 19.93], [1.9, 7.62, 20.4], [0.98, 8.77, 21.11], [3.32, 6.24, 21.58], [-0.22, 8.11, 21.98], [1.9, 9.77, 22.01], [-0.68, 11.12, 23.14], [2.2, 7.12, 23.36], [3.38, 9.03, 23.66], [0.96, 6.42, 24.13], [0.11, 7.58, 24.92], [0.77, 10.83, 25.15], [2.84, 9.37, 25.83], [1.72, 10.42, 26.43], [-0.62, 7.98, 26.94], [0.84, 9.55, 27.49], [3.12, 6.1, 27.09], [1.44, 11.61, 7.27], [2.93, 13.94, 7.01], [-0.26, 15.34, 7.62], [2.1, 12.91, 7.95], [0.97, 13.89, 8.68], [3.05, 12.39, 9.21], [-0.96, 15.74, 9.62], [-1.14, 11.32, 10.33], [0.49, 14.3, 10.82], [1.64, 16.24, 11.12], [-0.22, 12.23, 11.33], [1.94, 13.57, 12.47], [-0.65, 15.23, 12.5], [1.22, 11.5, 12.9], [2.87, 14.57, 13.37], [1.94, 15.72, 14.08], [-1.14, 13.69, 14.55], [0.5, 11.67, 15.01], [-0.42, 12.81, 15.72], [1.22, 15.89, 16.2], [3.1, 12.15, 16.59], [0.5, 13.81, 16.62], [2.64, 15.14, 17.86], [0.05, 16.79, 17.89], [1.92, 13.06, 18.28], [-1.15, 16.14, 18.76], [-1.38, 11.67, 19.47], [-0.44, 15.25, 19.93], [1.2, 13.23, 20.4], [0.28, 14.37, 21.11], [2.62, 11.84, 21.58], [-0.92, 13.72, 21.98], [1.2, 15.37, 22.01], [-1.37, 16.73, 23.15], [1.51, 12.71, 23.38], [2.68, 14.64, 23.65], [0.26, 12.01, 24.13], [-0.59, 13.17, 24.91], [0.08, 16.46, 25.18], [2.18, 15.01, 25.81], [1.04, 16.02, 26.44], [-1.33, 13.58, 26.92], [0.21, 15.08, 27.47], [2.33, 11.74, 27.08], [3.33, 3.24, 39.07], [0.97, 3.23, 36.77], [3.33, 3.24, 34.49], [1.11, 3.36, 32.18], [3.52, 3.12, 30.04], [3.41, 8.04, 39.07], [1.05, 8.04, 36.77], [3.41, 8.04, 34.49], [1.0, 8.02, 32.24], [3.31, 8.03, 30.19], [1.01, 5.64, 39.07], [3.37, 5.63, 36.77], [1.01, 5.64, 34.49], [3.4, 5.6, 32.1], [0.99, 5.45, 29.35], [-1.24, 12.85, 39.07], [1.12, 12.84, 36.77], [-1.24, 12.85, 34.49], [1.12, 12.9, 32.28], [-1.3, 12.84, 30.16], [1.09, 10.44, 39.07], [-1.27, 10.44, 36.77], [1.08, 10.44, 34.49], [-1.3, 10.49, 32.21], [0.97, 10.36, 29.68], [0.94, 0.83, 39.07], [3.29, 0.83, 36.77], [0.94, 0.83, 34.49], [3.43, 0.83, 32.23], [1.16, 0.91, 29.95], [1.16, 15.25, 39.07], [-1.2, 15.24, 36.77], [1.16, 15.25, 34.49], [-1.15, 15.38, 32.12], [1.03, 15.14, 29.68]], "relaxed_positions_A": [[2.84, 0.4, 7.27], [4.33, 2.73, 7.01], [1.14, 4.12, 7.62], [3.5, 1.7, 7.95], [2.37, 2.68, 8.68], [4.45, 1.18, 9.21], [0.44, 4.53, 9.62], [0.26, 0.11, 10.33], [1.89, 3.09, 10.82], [3.04, 5.03, 11.12], [1.18, 1.02, 11.33], [3.34, 2.36, 12.47], [0.75, 4.02, 12.5], [2.62, 0.29, 12.9], [4.26, 3.36, 13.37], [3.34, 4.51, 14.08], [0.26, 2.48, 14.55], [1.9, 0.45, 15.01], [0.98, 1.6, 15.72], [2.62, 4.67, 16.2], [4.49, 0.94, 16.59], [1.9, 2.6, 16.62], [4.04, 3.93, 17.86], [1.45, 5.58, 17.89], [3.32, 1.85, 18.28], [0.25, 4.93, 18.76], [0.02, 0.46, 19.47], [0.96, 4.04, 19.93], [2.6, 2.02, 20.4], [1.68, 3.16, 21.11], [4.02, 0.63, 21.58], [0.48, 2.51, 21.98], [2.6, 4.16, 22.01], [0.01, 5.51, 23.13], [2.9, 1.5, 23.37], [4.07, 3.42, 23.68], [1.66, 0.79, 24.14], [0.81, 1.95, 24.91], [1.53, 5.21, 25.09], [3.52, 3.71, 25.86], [2.42, 4.79, 26.41], [0.12, 2.34, 26.98], [1.46, 4.03, 27.47], [3.73, 0.52, 27.1], [2.14, 6.01, 7.27], [3.63, 8.33, 7.01], [0.44, 9.73, 7.62], [2.8, 7.31, 7.95], [1.67, 8.29, 8.68], [3.75, 6.79, 9.21], [-0.26, 10.13, 9.62], [-0.44, 5.72, 10.33], [1.19, 8.7, 10.82], [2.34, 10.64, 11.12], [0.48, 6.63, 11.33], [2.64, 7.97, 12.47], [0.05, 9.62, 12.5], [1.92, 5.89, 12.9], [3.57, 8.97, 13.37], [2.64, 10.11, 14.08], [-0.44, 8.09, 14.55], [1.2, 6.06, 15.01], [0.28, 7.2, 15.72], [1.92, 10.28, 16.2], [3.79, 6.55, 16.59], [1.2, 8.2, 16.62], [3.34, 9.53, 17.86], [0.75, 11.19, 17.89], [2.62, 7.45, 18.28], [-0.45, 10.53, 18.76], [-0.68, 6.07, 19.47], [0.26, 9.65, 19.93], [1.9, 7.62, 20.4], [0.98, 8.77, 21.11], [3.32, 6.24, 21.58], [-0.22, 8.11, 21.98], [1.9, 9.77, 22.01], [-0.68, 11.12, 23.12], [2.2, 7.12, 23.34], [3.38, 9.03, 23.67], [0.96, 6.4, 24.11], [0.12, 7.56, 24.91], [0.8, 10.8, 25.11], [2.86, 9.37, 25.83], [1.72, 10.41, 26.41], [-0.6, 7.96, 26.95], [0.83, 9.56, 27.47], [3.08, 6.11, 27.04], [1.44, 11.61, 7.27], [2.93, 13.94, 7.01], [-0.26, 15.34, 7.62], [2.1, 12.91, 7.95], [0.97, 13.89, 8.68], [3.05, 12.39, 9.21], [-0.96, 15.74, 9.62], [-1.14, 11.32, 10.33], [0.49, 14.3, 10.82], [1.64, 16.24, 11.12], [-0.22, 12.23, 11.33], [1.94, 13.57, 12.47], [-0.65, 15.23, 12.5], [1.22, 11.5, 12.9], [2.87, 14.57, 13.37], [1.94, 15.72, 14.08], [-1.14, 13.69, 14.55], [0.5, 11.67, 15.01], [-0.42, 12.81, 15.72], [1.22, 15.89, 16.2], [3.1, 12.15, 16.59], [0.5, 13.81, 16.62], [2.64, 15.14, 17.86], [0.05, 16.79, 17.89], [1.92, 13.06, 18.28], [-1.15, 16.14, 18.76], [-1.38, 11.67, 19.47], [-0.44, 15.25, 19.93], [1.2, 13.23, 20.4], [0.28, 14.37, 21.11], [2.62, 11.84, 21.58], [-0.92, 13.72, 21.98], [1.2, 15.37, 22.01], [-1.37, 16.73, 23.13], [1.5, 12.72, 23.36], [2.68, 14.64, 23.66], [0.26, 12.0, 24.12], [-0.59, 13.16, 24.9], [0.1, 16.42, 25.15], [2.21, 15.02, 25.8], [1.05, 16.01, 26.42], [-1.31, 13.58, 26.93], [0.24, 15.05, 27.46], [2.32, 11.75, 27.05], [3.36, 3.23, 39.2], [1.0, 3.23, 36.9], [3.36, 3.24, 34.62], [1.13, 3.36, 32.26], [3.54, 3.2, 30.1], [3.43, 8.04, 39.2], [1.07, 8.03, 36.9], [3.43, 8.04, 34.62], [0.91, 8.02, 32.27], [3.18, 8.07, 30.18], [1.03, 5.64, 39.2], [3.39, 5.63, 36.9], [1.03, 5.64, 34.62], [3.4, 5.64, 32.16], [1.07, 5.43, 29.42], [-1.21, 12.84, 39.2], [1.15, 12.84, 36.9], [-1.21, 12.85, 34.62], [1.09, 12.92, 32.31], [-1.32, 12.79, 30.19], [1.11, 10.44, 39.2], [-1.25, 10.44, 36.9], [1.11, 10.44, 34.62], [-1.36, 10.49, 32.29], [0.89, 10.35, 29.69], [0.96, 0.83, 39.2], [3.32, 0.83, 36.9], [0.96, 0.83, 34.62], [3.52, 0.86, 32.24], [1.23, 0.9, 29.98], [1.18, 15.25, 39.2], [-1.18, 15.24, 36.9], [1.18, 15.25, 34.62], [-1.13, 15.4, 32.17], [1.05, 15.14, 29.72]], "largest_force_eV_per_A": 0.056}, "notes_on_the_results": {"known_limit": "Against measurements of liquid metals on crystals with a gap, this method's works of separation did worse than predicting no change. They are those of ideal, clean faces, and can be many times the measured ones, above all on diamond, SiC and nitrides. ", "warnings": ["The calculated cell of In differs in shape from its measured one by over 5%, so the fit and the strains may not be the real crystal's."]}, "run_times": ["structure search with the learned potential PET-MAD and D3 (167 atoms): 410 s on 16 vCPUs (AMD EPYC).", "r²SCAN+rVV10 potentials and edges of a bulk crystal in our DFT code (11 atoms): 6 s on 16 vCPUs (AMD EPYC).", "HSE06 band edges of a bulk crystal in our DFT code (11 atoms): 8 s on 16 vCPUs (AMD EPYC).", "r²SCAN+rVV10 relaxation of a slab in our DFT code, 3 runs (35 to 167 atoms): 62 to 1,183 s each on 16 vCPUs (Intel Xeon).", "r²SCAN+rVV10 single point of a slab in our DFT code, 3 runs (35 to 167 atoms): 45 to 301 s each on 16 vCPUs (Intel Xeon)."]}